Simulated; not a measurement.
{"formula": "CeOs4P12", "space_group": "Im-3", "property": "the elastic constants, and the bulk, shear and Young's moduli", "method": {"name": "small strains, starting from the crystal as relaxed in r²SCAN+rVV10", "program": "our DFT code", "run_in": "r²SCAN+rVV10", "as_run": ["Our DFT code strained the relaxed crystal, in r²SCAN+rVV10."], "in_general": "The cell is strained slightly along each independent direction, its atoms are relaxed, and the elastic constants are read from the stresses, in the ground state's own method and magnetic order. The moduli are Hill's means for a dense polycrystal at 0 K. They say how a perfect crystal gives at first, and nothing of when it yields or breaks. Our DFT code, VASP or ABINIT gives the forces and stresses, and our own scripts fit the constants to them. Outside our DFT code they also relax the atoms, and they correct VASP's stress for its cutoff.", "caveats": ["A shear can turn the partly filled f orbitals, and so soften the crystal far more here than it really does, or even make it seem unstable."]}, "notes": ["Our DFT code strained the relaxed crystal, in r²SCAN+rVV10.", "A shear can turn the partly filled f orbitals, and so soften the crystal far more here than it really does, or even make it seem unstable."], "caution": "Some of these results are doubtful; see the notes after them.", "structure": {"cell": {"a": 8.074}, "sites": [["Ce", "2a", 0, 0, 0], ["Os", "8c", 0.25, 0.25, 0.25], ["P", "24g", 0, 0.1432, 0.3558]], "relaxed_in": "r²SCAN+rVV10", "starting_structure": "a calculated one from the Materials Project"}, "values": {"bulk_modulus_in_GPa": 192, "shear_modulus_in_GPa": 133, "Young's_modulus_in_GPa": 323}, "notes_on_the_results": {"notes": ["Elastic constants in GPa (atoms relaxed under strains of about 1%): C₁₁ = 374, C₁₂ = 102, C₄₄ = 130.", "A polycrystal, by Hill's mean: bulk modulus 192 GPa, shear modulus 133 GPa, Young's modulus 323 GPa, Poisson's ratio 0.22.", "The constants are rough, as the moments change abruptly under strain."], "on_the_method": {"caveats": ["The constants are rough, as the moments change abruptly under strain."]}}, "run_times": {"this_calculation": ["Our DFT code, r²SCAN+rVV10 relaxation in a fixed cell for the elastic constants, 3 runs (34 atoms, 9×9×9 k-mesh, spin-polarised): from 3.6 min (2 steps) to 2.0 h (5 steps) on 16 vCPUs, summing to 2.7 h."]}}